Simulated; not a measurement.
{"formula": "KNaEuTaO5", "space_group": "P4/nmm", "property": "band gap and magnetic moments under pressure", "method": {"name": "r²SCAN, from cells of slightly less and more volume with the shape and atoms relaxed, at 0 K", "program": "dft", "known_error": "In our tests of r²SCAN on nine mostly stiff crystals without moments, the gap's dE/d ln V was on average 1.0 eV from the measured one and its dE/dP 7 meV per GPa, though a soft crystal's error per GPa can be many times that, and those tests say nothing of a magnet's slopes."}, "notes": ["The slopes leave out spin–orbit coupling, which can change them.", "The remaining notes are on the crystal's structure and ground state.", "r²SCAN puts Eu's filled 4f levels too high, which narrows the gap of a compound of divalent Eu or closes it, and its volume can be 5% too small. It also binds trivalent Eu too weakly, by about 0.6 eV for each Eu atom beyond its usual error, in our test against measurement.", "Beside the open 4f shell of trivalent Ce, Eu or Yb, the gap in r²SCAN usually opens at the 4f levels, and was 4 to 8 times too narrow in our tests on five oxides.", "r²SCAN can choose the wrong magnetic order, or give one to a crystal that really has none."], "caution": "Some of these results are doubtful; see the notes after them.", "structure": {"origin_choice": 2, "cell": {"a": 5.683, "c": 8.214}, "sites": [["K", "2a", 0.75, 0.25, 0], ["Na", "2c", 0.25, 0.25, 0.242], ["Eu", "2b", 0.75, 0.25, 0.5], ["Ta", "2c", 0.25, 0.25, 0.7404], ["O", "2c", 0.25, 0.25, 0.9649], ["O", "8j", 0.0185, 0.0185, 0.6693]], "relaxed_in": "r²SCAN", "starting_structure": "a measured one from the Crystallography Open Database"}, "values": {"gap_slope_with_pressure_meV_per_GPa": 12.8, "gap_slope_with_log_volume_eV": -1.04, "least_direct_gap_slope_with_log_volume_eV": -0.85, "log_moment_slope_with_log_volume": 0.08, "hydrostatic_bulk_modulus_GPa": 81.7}, "ground_state": {"method": "r²SCAN", "program": "dft", "energy_above_hull_meV_per_atom": 0, "band_gap_eV": 0.82, "band_gap_with_spin_orbit_eV": 0.78, "magnetic_order": "antiferromagnetic"}, "notes_on_the_results": {"notes": ["With 2% less and more volume (steps of 0.02 in ln V), and the shape and atoms relaxed, in the same magnetic order, the pressure changes by +1.73 and −1.54 GPa, which is a bulk modulus of 81.7 GPa. Each 1% of volume changes a by 0.25% and c by 0.50%.", "The r²SCAN gap changes by +21 meV when squeezed and by −21 meV when stretched, so dE/d ln V is −1.04 eV and dE/dP is 12.8 meV per GPa.", "The least direct gap changes by +17 meV when squeezed and by −17 meV when stretched, so its dE/d ln V is −0.85 eV and its dE/dP is 10.5 meV per GPa.", "The integral of the spin density's size, which is 0.70 μB per atom, changes by −0.16% when squeezed and by +0.17% when stretched, so d ln m/d ln V is 0.08.", "A slope of under 1 eV in the volume is within the method's error, so even its sign is unsure.", "The remaining notes are on the crystal's structure and ground state.", "Its Eu has a moment of about 6 μB, which marks it as trivalent, or nearly so. The real trivalent ion has no moment in its ground state, since its orbital moment, which is left out here, cancels its spin. r²SCAN also puts its one empty majority-spin 4f level at or just above the Fermi level, which closes any real gap or makes it far too narrow."]}, "run_times": {"this_property": ["r²SCAN relaxation in a fixed cell, 5 runs (18 atoms, 150 k-points, spin-polarised): from 28 s (2 steps) to 55 s (5 steps) on 16 vCPUs (AMD EPYC), summing to 3.6 min.", "r²SCAN single point with band energies, 3 runs (18 atoms, 150 k-points, spin-polarised): from 22 s (bands at 16 k-points) to 31 s (bands at 27 k-points) on 16 vCPUs (AMD EPYC), summing to 78 s.", "Together these used 79 vCPU-minutes."]}}